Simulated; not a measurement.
{"formula": "CuFe2O4", "space_group": "Imma", "property": "the electronic and static permittivities, Born charges and optical vibrations at Γ", "method": {"name": "the dielectric response, starting from the crystal as relaxed in PBE+U (U = 3.5 eV on Fe)", "program": "our DFT code", "run_in": "PBE+U", "as_run": ["Our DFT code calculated the response to a field and the vibrations at Γ by perturbation theory in PBE+U, for the relaxed crystal, in its magnetic order."], "by_quantity": ["birefringence: PBE+U, of the electrons alone, at long wavelengths; in size", "refractive index: PBE+U, of the electrons alone, at long wavelengths"], "in_general": "Perturbation theory gives the electronic permittivity and, except in most magnets, the Born charges. Where it can't take the ground state's functional, another stands in. Harmonic vibrations give the ions' part. Against measurements, r²SCAN's electronic permittivity was typically 5% off (HSE06's 2%), at worst 31% high or 66% low, and the top frequency 3%. Across 120 crystals, r²SCAN's static permittivity was typically 4% off below 20, and 21% above. Our DFT code gives the electrons' response and force constants. A repeat uses VASP. Our own scripts take slopes where runs give only forces or Berry phases, impose symmetry and sum rules, find the modes, and apply Gonze and Lee's formulas.", "caveats": ["In our tests r²SCAN's ε∞ was 7% above measurement in GaAs, but 29% in Cu₂O, whose band edge has d states.", "CuFe₂O₄ is a mostly inverse spinel, cubic when quenched and tetragonal when cooled slowly, with Cu and Fe mixed on the octahedral sites. This is an ordered model of the wholly inverse one, in Imma."]}, "notes": ["Our DFT code calculated the response to a field and the vibrations at Γ by perturbation theory in PBE+U, for the relaxed crystal, in its magnetic order."], "caution": "Some of these results are doubtful; see the notes after them.", "structure": {"cell": {"a": 5.863, "b": 5.808, "c": 9.012}, "sites": [["Cu", "4a", 0, 0, 0], ["Fe", "4c", 0.25, 0.25, 0.25], ["Fe", "4e", 0, 0.25, 0.6092], ["O", "8h", 0, 0.0138, 0.2684], ["O", "8i", 0.2306, 0.25, 0.0146]], "relaxed_in": "PBE+U (U = 3.5 eV on Fe)", "starting_structure": "a guess, made by putting its elements into the structure of NiFe2O4 from the Materials Project"}, "values": {"electronic_permittivity": 9.76, "static_permittivity": 20.9, "refractive_index": 3.124, "birefringence": 0.228, "lowest_optical_vibration_at_Γ_in_cm⁻¹": 102, "highest_vibration_at_Γ_without_the_longitudinal_shift_in_cm⁻¹": 645, "highest_vibration_at_Γ_with_the_longitudinal_shift_in_cm⁻¹": 645}, "notes_on_the_results": {"notes": ["Electronic permittivity ε∞, with the ions held: 10.43 along a, 9.82 along b and 9.02 along c, with a mean of 9.76. Well below the gap and above the vibrations, the mean gives a refractive index of 3.124, and the birefringence is 0.228. In PBE+U, whose gaps are usually too narrow, the least direct gap is only 0.62 eV, so the index and the figures that follow from it may be too large. In our tests r²SCAN's ε∞ was 7% above measurement in GaAs, but 29% in Cu₂O, whose band edge has d states.", "Born charges in e, as means over directions: Cu +1.80 (principal values +1.17, +1.81 and +2.44), Fe1 +4.03 (principal values +3.41, +3.75 and +4.92), Fe2 +3.49 (principal values +3.14, +3.57 and +3.76), O1 −2.59 (principal values −3.78, −2.54 and −1.44), O2 −2.07 (principal values −3.02, −1.64 and −1.56).", "Static permittivity, with the ions free and the cell held: 24.0 along a, 17.3 along b and 21.3 along c, with a mean of 20.9. Of the 11.1 that the ions add to the mean, 2.78 comes from the vibration at 309 cm⁻¹ (kinetic energy 63% O and 36% Fe), 2.64 from that at 249 cm⁻¹ (61% O, 28% Fe and 11% Cu) and 1.19 from that at 507 cm⁻¹ (82% O and 17% Fe). The lowest vibration that adds 0.1 or more is at 119 cm⁻¹ (81% Fe and 15% Cu), and adds 0.17. The polar vibrations' mean frequency, weighted by what each adds and taken over inverse squares, is 279 cm⁻¹.", "Optical vibrations at Γ, without the longitudinal shift, run from 102 to 645 cm⁻¹, and number 39. The lowest one's kinetic energy is 80% Cu and 15% Fe, and the highest one's 99% O. With the field that a long polar wave brings, the polar vibrations reach 641 cm⁻¹ at most, so the highest frequency is still the 645 of one that isn't polar."], "on_the_method": {"caveats": ["In PBE+U, whose gaps are usually too narrow, the least direct gap is only 0.62 eV, so the index and the figures that follow from it may be too large."]}}, "run_times": {"this_calculation": ["Our DFT code, PBE+U DFPT Γ-point phonons, permittivity and Born charges with their ground state (14 atoms, 245 k-points, 384-point k-mesh for the field's response in a reduced basis, spin-polarised): 17 min on 16 vCPUs (AMD EPYC)."]}}